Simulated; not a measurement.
{"title": "Ordered monolayers of R–PO(OH)₂ (R = benzyl) on bare monoclinic WO₃(001)", "method": "Plane-wave PAW DFT in VASP 6.6.1, at 0 K with no vibrations. rev-vdW-DF2 relaxed the structures, and r²SCAN+rVV10, optB88-vdW and BEEF-vdW are single points on those. The three vdW-DFs use VASP's recommended PAW datasets at 500 eV, and r²SCAN+rVV10 harder ones at 600 eV. The single points have real-space projectors, a dipole correction and on a metal a finer mesh of k-points than the relaxations. Smearing is Gaussian, of 0.15 eV on a metal and otherwise 0.03, and energies are extrapolated to none. At each density, rigid molecules with extended chains were packed from random starts, the learned potential PET-MAD-S with D3 relaxed and varied the best of those, and DFT relaxed the lowest few. The free molecule is the lowest of up to four conformers, with its chain extended. A second search on the potential began from the lowest arrangements of the heads and their protons that it had found with ethyl tails.", "known_errors": "This kind of calculation missed our marks against measured monolayers, each of which was compared at its measured density, or else at the one with the lowest energy per molecule. For 33 layers the change of work function was off by 0.5 to 0.6 eV (69 to 87%, by the functional), mostly too negative, which is about as poor as guessing one value. Only 8 of those were measured from a clean face, and there rev-vdW-DF2 was off by 0.4 eV (56%). The tilts of 22 were off by 23° (109%), mostly too large. The thicknesses of 13 were off by 18%, and the densities of 18 by 19%, both mostly too small. The energies are unchecked. A second, harder search of 55 random layers found a packing over 0.1 eV lower for 3 of them, by up to 0.3 eV (16%). It moved their changes of work function, which depend strongly on the packing, by about 0.14 eV (12%) on average, and by up to 1.6 eV. Finer k-points moved 16 layers' energies by at most 0.02 eV (0.3% on average). The layer is a perfect crystal with at most three molecules in its cell, on a flat face. So small a cell can space the heads unevenly, which overstates a layer's crowding. A real layer has disordered chains, domains and pinholes, and may rebuild the face, as thiolates do on Cu, Ag and Au by binding adatoms. The search started from the stated form of the head, with acidic protons free to move, so another form may be lower. No barrier to forming the layer, or to its falling apart, was calculated. The energies leave out the entropy that a gas loses on binding, and any solvent, so they don't by themselves say which density forms. ", "face": {"name": "bare monoclinic WO₃(001)", "made": "The slab was cut from the bulk crystal, with 4 layers of octahedra, of which the lowest 2 are held. Half of the outer W keep their upright O. Its back is bare and relaxed. It keeps the lattice constants of r²SCAN+rVV10, and was relaxed again in each layer's own cell.", "caveat": "The crystal's relaxed lattice is up to 2.5% from the measured one (Acta Cryst. B 25, 1420), and the slab's W planes lie 3 to 4% further apart than in that relaxed crystal."}, "molecule": {"formula": "C₇H₉O₃P", "smiles": "OP(=O)(O)Cc1ccccc1", "R": "benzyl"}, "equation": "R–PO(OH)₂ → RPO₃H* + H*", "notation": "* marks what is on the face, and a negative energy is downhill from the clean face and the gas. The H* is on one of the face's anions. A tilt is from the face's normal, and the thickness runs from the clean face's highest atom to each molecule's highest, both other than H, and is averaged over the cell's molecules. The change of work function is that of the vacuum level over the face, against that under the slab. It leaves out band bending.", "layers": [{"molecules_per_nm²": 3.69, "area_per_molecule_Å²": 27.1, "molecules_in_the_cell": 2, "k_points": "2×2", "energy_of_the_equation_per_molecule_eV": {"rev-vdW-DF2": -2.36, "r²SCAN+rVV10": -2.5, "optB88-vdW": -2.64, "BEEF-vdW": -1.72}, "energy_per_area_in_rev-vdW-DF2_eV_per_nm²": -8.7, "change_of_work_function_eV": {"rev-vdW-DF2": -1.79, "r²SCAN+rVV10": -1.79, "optB88-vdW": -1.81, "BEEF-vdW": -1.79}, "tilt_of_each_tail_degrees": [28, 28], "thickness_Å": 6.2, "each_molecule's_bonds_to_the_face_Å": ["O–W 2.17", "O–W 2.17"], "packings_relaxed_with_the_potential": 476, "DFT's_other_packings_above_it_eV_per_molecule": [0.0, 0.39], "doubts": ["Some of these results are doubtful; see the notes after them."], "notes_on_the_results": {"doubts": ["Protons moved as it relaxed. In each cell the molecules have given none to the face, where by the equation they give 2. The values are of the relaxed structure."]}}, {"molecules_per_nm²": 1.84, "area_per_molecule_Å²": 54.2, "molecules_in_the_cell": 1, "k_points": "2×2", "energy_of_the_equation_per_molecule_eV": {"rev-vdW-DF2": -2.25, "r²SCAN+rVV10": -2.41, "optB88-vdW": -2.54, "BEEF-vdW": -1.67}, "energy_per_area_in_rev-vdW-DF2_eV_per_nm²": -4.2, "change_of_work_function_eV": {"rev-vdW-DF2": -1.34, "r²SCAN+rVV10": -1.34, "optB88-vdW": -1.34, "BEEF-vdW": -1.33}, "tilt_of_each_tail_degrees": [87], "thickness_Å": 3.4, "each_molecule's_bonds_to_the_face_Å": ["O–W 2.16"], "packings_relaxed_with_the_potential": 239, "DFT's_other_packings_above_it_eV_per_molecule": [0.05, 0.06], "doubts": ["Some of these results are doubtful; see the notes after them."], "notes_on_the_results": {"doubts": ["Protons moved as it relaxed. In each cell the molecules have given none to the face, where by the equation they give 1. The values are of the relaxed structure."]}}], "between_the_densities": {"molecules_per_nm²_with_the_lowest_energy_per_molecule": {"rev-vdW-DF2": 3.69, "r²SCAN+rVV10": 3.69, "optB88-vdW": 3.69, "BEEF-vdW": 3.69}, "one_density_is_within_0.05_eV_of_the_lowest_in_every_method": true, "energy_of_each_added_molecule_eV": {"from 1.84 to 3.69 per nm²": {"rev-vdW-DF2": -2.5, "r²SCAN+rVV10": -2.6, "optB88-vdW": -2.7, "BEEF-vdW": -1.8}}, "note": "An added molecule's energy is a small difference between two layers, which magnifies their errors several times."}, "structure_of_one_layer": {"molecules_per_nm²": 3.69, "cell_Å": [[5.187, 5.208, 0.0], [-5.229, 5.208, 0.0], [0.0, 0.0, 42.0]], "atoms_Å": ["O -0.80 6.32 1.00 held", "O -1.10 1.44 1.01 held", "O 2.88 4.85 2.70 held", "O -2.56 7.49 2.78 held", "O -4.86 5.13 2.78 held", "W 4.05 6.33 2.66 held", "W -1.08 6.26 2.66 held", "O -2.29 4.81 2.75 held", "O 0.05 7.77 3.19 held", "W -3.74 3.76 3.41 held", "W 1.56 3.66 3.41 held", "O 0.37 5.11 3.17 held", "O 2.63 7.51 3.17 held", "O 0.11 2.53 3.24 held", "O 4.07 5.95 4.96 held", "O -1.42 6.23 4.98 held", "O 1.92 3.69 5.10 held", "O -3.69 4.07 5.10 held", "O 0.40 7.39 6.67 held", "O -2.21 2.54 6.73 held", "O 0.05 4.71 6.72 held", "W -1.01 6.20 6.66 held", "W -1.07 1.10 6.66 held", "O 0.46 2.13 6.73 held", "O 2.63 5.15 7.22 held", "W 1.60 3.62 7.29 held", "W -3.71 3.69 7.29 held", "O -0.02 9.96 7.22 held", "O -2.19 7.70 7.23 held", "O -2.53 5.11 7.28 held", "O -0.68 6.24 8.86 held", "O -0.98 1.37 8.87 held", "O 1.51 8.46 9.00", "O 1.21 3.57 9.01", "O 3.15 4.64 10.56", "O -2.55 7.24 10.67", "O -4.62 5.14 10.66", "W 4.22 6.16 10.60", "W -1.01 6.18 10.60", "O -2.02 4.60 10.65", "O 0.02 7.76 11.11", "W 1.60 8.77 11.15", "W 1.60 3.59 11.15", "O 0.58 5.16 11.08", "O 2.66 7.23 11.09", "O 0.08 2.51 11.19", "O 4.21 5.85 12.77", "O -1.22 6.07 12.80", "O 1.99 3.60 12.88", "O -3.52 3.88 12.89", "O 0.66 7.16 14.53", "O -1.95 2.50 14.59", "O 0.14 4.50 14.64", "W -0.88 6.07 14.54", "W 4.28 6.16 14.52", "O 0.70 1.93 14.56", "O 2.72 5.10 14.99", "W 1.75 3.48 15.04", "W 1.63 8.76 15.04", "O 0.07 9.75 14.95", "O -1.92 7.68 14.93", "O -2.47 5.07 15.05", "O 1.68 8.46 16.80", "O 1.54 3.41 16.81", "O 2.36 6.43 18.21", "P 3.81 5.87 17.96", "O 4.41 6.40 16.67", "O 3.67 4.31 18.04", "C 4.87 6.29 19.36", "C 4.32 5.85 20.69", "C 4.66 4.60 21.21", "C 4.16 4.18 22.45", "C 3.31 5.03 23.18", "C 2.97 6.28 22.66", "C 3.47 6.69 21.42", "H 2.85 3.92 17.59", "H 4.98 7.39 19.32", "H 5.85 5.85 19.14", "H 5.34 3.95 20.66", "H 4.44 3.21 22.85", "H 2.92 4.71 24.15", "H 2.31 6.94 23.22", "H 3.20 7.67 21.02", "O -0.61 6.15 16.69", "P -1.08 5.54 17.99", "O -0.47 4.11 18.23", "O -2.64 5.34 18.11", "C -0.68 6.61 19.38", "C -1.08 6.03 20.71", "C -2.32 6.32 21.28", "C -2.69 5.78 22.51", "C -1.81 4.94 23.19", "C -0.56 4.64 22.64", "C -0.20 5.18 21.41", "H -3.01 4.52 17.63", "H -1.17 7.58 19.19", "H 0.41 6.77 19.32", "H -3.01 6.99 20.75", "H -3.67 6.01 22.93", "H -2.10 4.52 24.16", "H 0.13 3.99 23.17", "H 0.79 4.96 20.98", "H 2.09 7.24 17.64", "H 0.34 3.85 17.65"]}, "run_times": ["rev-vdW-DF2 relaxation of a molecule in VASP, with the learned potential PET-MAD-S choosing the steps, 4 runs (20 atoms): 367 to 584 s each on 32 vCPUs (AMD EPYC).", "single points of a molecule in VASP, in rev-vdW-DF2, optB88-vdW, BEEF-vdW (20 atoms): 721 s on 32 vCPUs (AMD EPYC).", "single points of a molecule in VASP, in r²SCAN+rVV10 (20 atoms): 303 s on 32 vCPUs (AMD EPYC).", "search over packings with the learned potential PET-MAD-S and D3, 10 runs (90 to 104 atoms): 828 to 1,757 s each on 32 vCPUs (AMD EPYC, Intel Xeon).", "rev-vdW-DF2 relaxation in VASP, with the learned potential PET-MAD-S choosing the steps, 9 runs (64 to 104 atoms): 776 to 4,068 s each on 32 vCPUs (AMD EPYC, Intel Xeon).", "single points in VASP, in rev-vdW-DF2, optB88-vdW, BEEF-vdW, 3 runs (64 to 104 atoms): 479 to 642 s each on 32 vCPUs (Intel Xeon).", "single points in VASP, in r²SCAN+rVV10, 3 runs (64 to 104 atoms): 677 to 1,183 s each on 32 vCPUs (AMD EPYC, Intel Xeon).", "single points in VASP, in rev-vdW-DF2, with spin, 2 runs (84 to 104 atoms): 551 to 586 s each on 32 vCPUs (AMD EPYC).", "search over packings with the learned potential PET-MAD-S and D3, 10 runs (77 to 84 atoms): 427 to 897 s each on 16 vCPUs (AMD EPYC)."]}